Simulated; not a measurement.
{"material": "amorphous Ge₁₄S₄₇Se₂₃Te₁₆", "family": "infrared chalcogenide glasses", "design": {"base": "S", "second": "Se", "second_percent": 23, "third": "Te", "third_percent": 16, "fourth": "Ge", "fourth_percent": 14}, "nominal_atomic_percent": {"Ge": 14.0, "S": 47.0, "Se": 23.0, "Te": 16.0}, "method": "One cell of this glass, which learned potentials quenched from the melt and DFT then relaxed. One cell's values scatter about the glass's. The melts were cooled under a load, which was chosen to bring six trial glasses near their measured densities. So fast a quench leaves more disorder than a real glass has, and the composition may really crystallise or unmix. VASP then calculated the cells in r²SCAN+rVV10 at one k-point, without spin. A cell counts as relaxed if no force is over 0.15 eV/Å. A learned potential proposes how the ions follow a strain or a field, and directions in which it slides are pinned. That can leave one cell's modulus a fifth too high. The moduli are Voigt's averages, an upper bound. Neighbours are counted within 0.4 Å of the sum of their covalent radii but not across four-membered rings, and their means are over the atoms. The mean bond length averages each kind of bond's median. The formation energy is from the elements' crystals and molecules, whose runs had their own cutoff and k-meshes, with no correction. The electrons' responses are plain r²SCAN's. The spectrum is of independent electrons on a finer mesh, with the empty bands raised by HSE06's shift. Tauc's line is fitted where α is 100,000 to 400,000 per cm. The index is at 1550 nm, from that spectrum alone. The index leaves out the defects' absorption, below the Tauc gap or under 0.25 eV in r²SCAN. A nearly gapless cell's index can be a fifth from the others'.", "check_against_measurements": {"summary": "Against measurements on chalcogenide films and glasses, this method's mean error, and its root-mean-square error in a change, were: density 3% low and 4% (32 cases, and 1 with no value); Young's modulus 14% low and 20% (32 cases); index 7% high and 11% (18 cases); dielectric constant κ 4% high and 24% (8 cases, and 2 with no value); Tauc gap 22% low and 29% (27 cases). Over amorphous materials of all sorts, they were 1% high and 2% for 50 bond lengths, and 1% high and 13% for 53 coordination numbers. Between like materials the Tauc gap did no better than predicting no change. There were too few cases to judge dielectric constant κ. No formation energy or thermal conductivity was compared.", "properties": {"density": {"bar": "met", "least_change_taken_as_resolved": "10%"}, "Young's modulus": {"bar": "missed, with an error in a change of 20%, against a bar of 13% and 44% for predicting no change", "least_change_taken_as_resolved": "22%"}, "refractive index": {"bar": "missed, with an error in a change of 11%, against a bar of 3.5% and 22% for predicting no change", "least_change_taken_as_resolved": "13%"}, "mean bond length": {"bar": "missed, with an error in a change of 2.7% among films, against a bar of 2% and 22% for predicting no change", "least_change_taken_as_resolved": "4%"}, "mean coordination number": {"bar": "missed, with an error in a change of 13% (15% among films), against a bar of 10% and 69% for predicting no change", "least_change_taken_as_resolved": "17%"}}, "failed": {"Tauc gap, between like materials": "an error in a change of 29%, against a bar of 9% and 24% for predicting no change"}}, "atoms_in_the_cell": {"Ge": 14, "S": 47, "Se": 23, "Te": 16}, "density_g_per_cm3": 3.589, "youngs_modulus_gpa": 16.881, "mean_coordination": 2.4, "mean_bond_length_angstrom": 2.343, "formation_energy_ev_per_atom": -0.051, "refractive_index": 2.657, "tauc_gap_ev": 1.196, "bulk_modulus_gpa": 12.131, "shear_modulus_gpa": 6.656, "electronic_dielectric_constant": 6.755, "hse06_gap_between_levels_at_gamma_ev": 1.184, "failures": [], "structure_from_the_learned_potential": {"cubic_cell_side_angstrom": 14.325, "positions_angstrom": {"Ge": [[2.358, 1.431, 8.528], [2.442, 8.345, 7.897], [0.983, 11.243, 2.567], [9.787, 13.853, 4.752], [12.992, 5.301, 2.077], [3.37, 14.201, 12.508], [9.812, 0.762, 8.134], [12.384, 12.943, 6.948], [1.27, 13.836, 6.632], [5.057, 10.571, 8.262], [7.479, 12.574, 6.912], [0.397, 12.834, 13.949], [1.85, 5.909, 3.062], [0.383, 10.695, 5.902]], "S": [[9.521, 12.366, 13.908], [6.971, 11.106, 1.853], [7.146, 9.061, 4.673], [1.884, 9.554, 9.678], [9.854, 2.625, 9.347], [2.211, 11.964, 5.853], [13.465, 11.154, 7.68], [10.315, 14.093, 2.589], [2.273, 6.267, 8.533], [2.51, 9.583, 2.41], [14.04, 11.025, 0.735], [5.828, 4.996, 8.657], [14.242, 7.003, 2.857], [2.025, 2.84, 13.217], [13.353, 3.555, 6.413], [7.827, 14.129, 8.478], [8.917, 1.465, 12.722], [4.21, 10.167, 3.479], [1.622, 1.221, 12.0], [4.498, 8.737, 7.14], [10.954, 9.028, 9.799], [0.52, 0.103, 1.184], [13.398, 2.946, 8.397], [2.62, 1.228, 6.29], [0.021, 3.55, 1.694], [9.055, 9.567, 4.255], [13.761, 5.509, 6.261], [4.383, 1.588, 9.539], [7.687, 13.144, 4.783], [13.612, 10.889, 3.983], [8.331, 10.576, 7.548], [10.914, 1.832, 2.604], [7.121, 10.297, 9.179], [1.178, 13.897, 8.866], [3.552, 3.882, 12.435], [5.22, 7.173, 11.328], [2.923, 6.149, 1.111], [5.283, 12.35, 6.942], [12.714, 11.215, 11.705], [11.424, 2.162, 0.68], [4.476, 0.747, 14.223], [10.778, 12.088, 5.681], [11.276, 4.831, 3.351], [7.062, 6.496, 7.893], [13.634, 14.291, 5.696], [8.946, 6.042, 8.505], [3.156, 6.66, 4.643]], "Se": [[6.54, 11.138, 12.175], [9.878, 3.212, 13.825], [3.285, 11.29, 9.643], [4.778, 14.002, 10.557], [3.924, 8.622, 12.408], [10.095, 5.089, 6.856], [1.314, 3.626, 3.47], [6.369, 2.278, 6.396], [8.434, 7.087, 1.598], [1.097, 3.345, 9.175], [11.604, 13.805, 8.978], [4.648, 4.874, 1.687], [2.469, 12.092, 13.07], [0.901, 8.44, 6.061], [12.158, 5.814, 14.199], [13.031, 13.318, 12.337], [4.788, 3.964, 7.046], [10.156, 1.548, 5.902], [0.602, 8.365, 13.316], [5.313, 9.79, 13.832], [11.585, 7.19, 10.805], [7.486, 12.927, 13.282], [1.955, 13.444, 2.55]], "Te": [[10.301, 7.203, 3.558], [6.041, 2.102, 3.905], [9.335, 10.99, 1.782], [5.616, 2.745, 13.334], [6.398, 5.991, 13.08], [5.507, 5.928, 3.879], [14.305, 6.7, 9.541], [7.917, 2.543, 10.837], [9.212, 8.527, 13.822], [11.719, 6.997, 6.392], [10.298, 10.645, 11.502], [0.86, 6.218, 12.111], [9.028, 6.445, 11.929], [7.618, 4.049, 2.831], [6.064, 8.743, 2.45], [12.402, 8.288, 14.228]]}}, "structure_relaxed_by_dft": {"cubic_cell_side_angstrom": 14.346, "positions_angstrom": {"Ge": [[2.441, 1.43, 8.468], [2.476, 8.397, 7.804], [0.944, 11.187, 2.545], [9.792, 13.866, 4.686], [13.0, 5.323, 2.065], [3.391, 14.151, 12.497], [9.831, 0.768, 8.074], [12.416, 12.998, 6.918], [1.308, 13.833, 6.6], [5.059, 10.634, 8.27], [7.495, 12.588, 6.885], [0.384, 12.821, 13.996], [1.884, 5.891, 2.974], [0.346, 10.701, 5.889]], "S": [[9.566, 12.416, 13.757], [6.889, 11.211, 1.83], [7.12, 9.33, 4.695], [1.934, 9.511, 9.65], [9.816, 2.656, 9.255], [2.212, 11.919, 5.864], [13.471, 11.197, 7.683], [10.285, 14.112, 2.513], [2.329, 6.272, 8.379], [2.426, 9.484, 2.484], [14.008, 10.971, 0.707], [6.002, 4.978, 8.972], [14.264, 7.023, 2.756], [2.082, 2.738, 13.317], [13.33, 3.56, 6.425], [7.901, 14.08, 8.502], [9.046, 1.38, 12.662], [4.067, 10.119, 3.583], [1.649, 1.174, 12.026], [4.557, 8.791, 7.114], [11.377, 9.127, 10.082], [0.516, 0.007, 1.286], [13.511, 2.943, 8.403], [2.704, 1.169, 6.231], [14.306, 3.549, 1.624], [9.032, 9.665, 4.21], [13.759, 5.491, 6.23], [4.393, 1.589, 9.616], [7.673, 13.189, 4.76], [13.578, 10.906, 3.973], [8.263, 10.539, 7.497], [10.93, 1.82, 2.572], [7.126, 10.364, 9.194], [1.194, 13.963, 8.837], [3.573, 3.807, 12.503], [4.962, 7.385, 11.194], [3.028, 6.167, 1.075], [5.279, 12.434, 6.965], [12.593, 11.372, 11.665], [11.487, 2.132, 0.657], [4.541, 0.689, 14.205], [10.783, 12.128, 5.683], [11.22, 4.876, 3.288], [7.249, 6.527, 8.337], [13.698, 14.302, 5.637], [9.141, 5.978, 8.792], [3.129, 6.546, 4.644]], "Se": [[6.469, 11.22, 12.212], [9.88, 3.125, 13.851], [3.24, 11.321, 9.597], [4.776, 13.968, 10.52], [3.839, 8.887, 12.391], [10.079, 5.181, 6.906], [1.311, 3.625, 3.365], [6.372, 2.273, 6.575], [8.34, 7.146, 1.701], [1.205, 3.381, 9.076], [11.676, 13.917, 8.939], [4.793, 4.898, 1.67], [2.479, 12.067, 13.167], [0.894, 8.452, 6.005], [12.064, 5.725, 14.195], [13.079, 13.395, 12.366], [4.947, 4.081, 7.28], [10.182, 1.546, 5.837], [0.776, 8.221, 13.251], [5.336, 9.84, 13.877], [11.736, 7.353, 11.279], [7.532, 13.047, 13.186], [2.02, 13.332, 2.536]], "Te": [[10.253, 7.207, 3.598], [5.805, 2.276, 4.134], [9.222, 11.069, 1.844], [5.662, 2.655, 13.291], [6.049, 6.059, 12.902], [5.557, 5.919, 3.898], [0.207, 6.617, 9.537], [7.958, 2.45, 10.82], [9.108, 8.61, 13.973], [11.741, 7.024, 6.459], [10.131, 10.731, 11.681], [1.037, 6.025, 12.069], [8.67, 6.457, 12.188], [7.627, 3.948, 2.956], [5.97, 8.731, 2.549], [12.536, 8.16, 13.694]]}}, "run_times": ["melt and quench on a learned NEP in LAMMPS, and an anneal on PET-MAD-S 1.6, 6 runs (100 atoms): 852 to 1,096 s each on 4 vCPUs (AMD EPYC, Intel Xeon).", "r²SCAN+rVV10 relaxation in VASP, 6 runs (100 atoms): 532 to 2,038 s each on 16 vCPUs (AMD EPYC, Intel Xeon).", "r²SCAN response to a field in VASP, with no result, 2 runs: 116 to 121 s each on 16 vCPUs (AMD EPYC, Intel Xeon).", "r²SCAN+rVV10 elastic constants in VASP, 6 runs (100 atoms): 731 to 1,396 s each on 16 vCPUs (AMD EPYC).", "HSE06 levels in VASP, 4 runs (100 atoms): 176 to 1,462 s each on 16 vCPUs (AMD EPYC).", "r²SCAN optical spectrum in VASP, 4 runs (100 atoms): 635 to 1,355 s each on 16 vCPUs (AMD EPYC, Intel Xeon).", "r²SCAN response to a field in VASP, 2 runs (100 atoms): 1,551 to 2,762 s each on 16 vCPUs (Intel Xeon).", "r²SCAN+rVV10 force constants in VASP (100 atoms): 521 s on 16 vCPUs (Intel Xeon)."]}